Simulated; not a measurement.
{"formula": "LiSrEuPoO6", "space_group": "Pc", "property": "relaxed structure and formation energy", "method": {"name": "r²SCAN", "program": "our DFT code", "known_error": "On oxides and halides in our tests, it missed measured formation enthalpies by 0.07 eV per atom and volumes by 1% on average."}, "notes": ["DFT took every step of the relaxation. No distortion of lower symmetry was looked for, except any that an order of spins or orbitals brings, so the crystal may be unstable against one.", "The values with spin–orbit coupling rest on a further run, with no atom moved and the spins started along c. All the others leave it out. In our tests on six compounds, our DFT code and VASP differed by 0.01 eV per atom on average in the coupling's effect on the formation energy.", "The hull is built from a list of measured and predicted phases of these elements, in the same method. Most of those were relaxed by a learned potential and then loosely by DFT, which in a few left the potential's cell as it was.", "Without spin–orbit coupling, which lowers free atoms of Tl, Pb, Bi and Po, the cohesive energy is too high.", "The density takes Po's mass number as 209.", "A label such as O1 counts that element's sites, in the structure's order.", "Our list of phases has no other structure of this formula, so none was compared.", "Nearly all the compounds of Po from which the hull is built are copies of like elements' compounds, so a missing competing phase is likelier than usual.", "r²SCAN puts Eu's filled 4f levels too high, which narrows the gap of a compound of divalent Eu or closes it, and its volume can be 5% too small. It also binds trivalent Eu too weakly, by about 0.6 eV for each Eu atom beyond its usual error, in our test against measurement.", "Polonium has no stable isotope, so this crystal is radioactive.", "Beside the open 4f shell of trivalent Ce, Eu or Yb, the gap in r²SCAN usually opens at the 4f levels, and was 4 to 8 times too narrow in our tests on five oxides.", "r²SCAN can choose the wrong magnetic order, or give one to a crystal that really has none."], "caution": "Some of these results are doubtful; see the notes after them.", "structure": {"cell": {"a": 5.653, "b": 5.883, "c": 9.708, "beta": 124.91}, "sites": [["Li", "2a", 0, 0.2384, 0], ["Sr", "2a", 0.241, 0.2064, 0.7521], ["Eu", "2a", 0.766, 0.3158, 0.2581], ["Po", "2a", 0.4988, 0.2408, 0.5], ["O", "2a", 0.1434, 0.0657, 0.4462], ["O", "2a", 0.2483, 0.4792, 0.9489], ["O", "2a", 0.3712, 0.2124, 0.2556], ["O", "2a", 0.6705, 0.2915, 0.7472], ["O", "2a", 0.7239, 0.0573, 0.0561], ["O", "2a", 0.8229, 0.4398, 0.5334]], "relaxed_in": "r²SCAN", "before_relaxation": {"source": "a guess, made by putting other elements into another crystal's structure, with its cell estimated from like compounds, by learned potentials and a fit to DFT's volumes", "space_group": "Pc", "cell": {"a": 5.688, "b": 5.894, "c": 9.727, "beta": 124.92}, "sites": [["Li", "2a", 0, 0.2404, 0], ["Sr", "2a", 0.2428, 0.2156, 0.7516], ["Eu", "2a", 0.759, 0.3059, 0.2552], ["Po", "2a", 0.4967, 0.2438, 0.4995], ["O", "2a", 0.1661, 0.0631, 0.4536], ["O", "2a", 0.2576, 0.4863, 0.9612], ["O", "2a", 0.3505, 0.2254, 0.26], ["O", "2a", 0.6776, 0.2788, 0.7408], ["O", "2a", 0.7205, 0.0395, 0.0474], ["O", "2a", 0.7997, 0.4446, 0.5268]]}}, "values": {"formation_energy_eV_per_atom": -2.115, "energy_above_hull_meV_per_atom": 48, "cohesive_energy_eV_per_atom": 4.59, "band_gap_eV": 0.56, "gap_is_direct": true, "least_direct_gap_eV": 0.56, "density_g_per_cm3": 6.92, "volume_Å3_per_atom": 13.24, "magnetic_order": "ferromagnetic", "kind_of_order_is_decided_in_this_method": false, "net_moment_μB_per_formula_unit": 6.0, "formation_energy_with_spin_orbit_eV_per_atom": -2.05, "band_gap_with_spin_orbit_eV": 0.54, "dimensions_of_bonding": 3, "is_polar": true, "nearest_neighbours_Å": {"Po–O": 2.03, "Li–O": 2.09, "Eu–O": 2.3, "Sr–O": 2.48}, "neighbours": {"Li": "6 O at 2.09 to 2.25 Å [LiO₆ octahedron, angles 83 to 97°]", "Sr": "8 O at 2.48 to 2.86 Å [1 more O at 3.24 Å]", "Eu": "8 O at 2.30 to 2.91 Å [1 more O at 3.49 Å]", "Po": "6 O (1 at 2.03, 3 at 2.04 and 2 at 2.05 Å) [PoO₆ octahedron, angles 84 to 96°]", "O1 and O5": "1 Po at 2.04 to 2.05 Å, 1 Li at 2.15 to 2.20 Å, 1 Eu at 2.36 to 2.38 Å and 2 Sr at 2.76 to 2.86 Å", "O2": "1 Po at 2.04 Å, 1 Li at 2.24 Å, 1 Sr at 2.48 Å and 2 Eu at 2.56 and 2.91 Å", "O3 and O4": "1 Po at 2.03 to 2.05 Å, 1 Li at 2.09 to 2.15 Å, 1 Eu at 2.30 to 2.36 Å and 1 Sr at 2.51 to 2.57 Å", "O6": "1 Po at 2.04 Å, 1 Li at 2.25 Å, 1 Sr at 2.50 Å and 2 Eu at 2.61 and 2.78 Å"}, "shortest_distances_of_other_pairs_Å": {"Li–Eu": 3.25, "Sr–Po": 3.29, "Li–Sr": 3.3, "Eu–Po": 3.32, "Sr–Eu": 3.91, "Li–Po": 3.98}, "lowest_mixture_of_other_formulas": [{"formula": "Li3Eu3Po2O12", "space_group": "Ia-3d", "share_of_atoms": 0.667, "formation_energy_eV_per_atom": -2.078, "structure_is_by_analogy": true}, {"formula": "Sr3PoO6", "space_group": "P2_1/c", "share_of_atoms": 0.333, "formation_energy_eV_per_atom": -2.33, "structure_is_by_analogy": true}], "energy_above_that_mixture_meV_per_atom": 48}, "notes_on_the_results": {"notes": ["Through its 6 O, Li shares faces with 1 Sr and 1 Eu, edges with 2 Sr and 2 Eu, and corners with 1 Sr, 1 Eu and 6 Po. Through its 8 O, Sr shares faces with 1 Li and 1 Po, edges with 2 Li, 4 Eu and 2 Po, and corners with 1 Li, 4 Sr, 2 Eu and 1 Po. Through its 8 O, Eu shares faces with 1 Li and 1 Po, edges with 2 Li, 4 Sr and 2 Po, and corners with 1 Li, 2 Sr, 4 Eu and 1 Po. Through its 6 O, Po shares faces with 1 Sr and 1 Eu, edges with 2 Sr and 2 Eu, and corners with 6 Li, 1 Sr and 1 Eu.", "The formation energy is relative to bcc Li, fcc Sr (ferromagnetic in r²SCAN, unlike the real metal; the moments lower that metal by about 8 meV per Sr atom), distorted bcc Eu (antiferromagnetic in r²SCAN), simple cubic Po and O₂ molecules.", "The relaxed crystal is itself among the listed phases, one built by analogy with a form of LiSrEuTeO₆.", "Its Eu has a moment of about 6 μB, which marks it as trivalent, or nearly so. The real trivalent ion has no moment in its ground state, since its orbital moment, which is left out here, cancels its spin. r²SCAN also puts its one empty majority-spin 4f level at or just above the Fermi level, which closes any real gap or makes it far too narrow.", "The magnetic order is undecided, since the lowest states are too close to rank with confidence.", "The gap depends on the order: in r²SCAN and on the same k-points, another state, with opposed spins and no net moment, has a gap that is 0.06 eV wider.", "The band gap is direct, at the zone-boundary point k = (0, 0.5, 0). Both edges of the gap belong to the majority spin. Here k is in the reciprocal axes of the conventional cell.", "Spin–orbit coupling changes the gap by at most a third, and on average narrows the direct gaps by under a third of the least one, so the bands are taken not to be inverted by it."]}, "run_times": {"relaxation_and_ground_state": ["Our DFT code, r²SCAN single point (20 atoms, 36 k-points, spin-polarised): 2.7 min on 4 vCPUs (Intel Xeon).", "Our DFT code, r²SCAN single point, 20 runs (spin-polarised): from 17 s (20 atoms, 72 k-points, light settings) to 3.6 min (40 atoms, 80 k-points) on 16 vCPUs, summing to 30 min.", "Our DFT code, r²SCAN relaxation (20 atoms, 72 k-points, spin-polarised, 13 steps): 13 min on 16 vCPUs (Intel Xeon).", "Our DFT code, r²SCAN single point with band energies, 3 runs (20 atoms, spin-polarised): from 1.8 min (54 k-points, bands at 18 k-points) to 5.1 min (160 k-points, bands at 162 k-points) on 16 vCPUs (Intel Xeon), summing to 8.7 min.", "Our DFT code, r²SCAN+SOC single point with band energies, 2 runs (20 atoms, 54 k-points): 11 min (with a search for the band edges over many further k-points) and 12 min (bands at 18 k-points) on 16 vCPUs.", "Together these used 20 vCPU-hours."]}}